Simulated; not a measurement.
{"formula": "BaNi(CO3)2", "space_group": "R-3m", "property": "relaxed structure and formation energy", "method": {"name": "r²SCAN+U (U = 2.4 eV on Ni)", "program": "dft", "known_error": "On oxides and halides with a U in our tests, it missed measured formation enthalpies by 0.03 eV per atom and volumes by 1% on average. Its competing phases and elements may have used one too. Put on one zero, their energies agreed within 0.13 meV per atom in nine of ten, but about one magnetic run in fifty ended in another state."}, "notes": ["A learned potential took the relaxation's first steps, and DFT finished it. No distortion of lower symmetry was looked for, except any that an order of spins or orbitals brings, so the crystal may be unstable against one.", "The hull is built from a list of measured and predicted phases of these elements, in the same method. Most of those were relaxed by a learned potential and then loosely by DFT, which in a few left the potential's cell as it was.", "The energies of the metals with a U, and of O₂, F₂ and Cl₂, each have a shift that is fitted to measured formation enthalpies.", "The formation energy is relative to bcc Ba, Ni's fitted energy, graphite and O₂'s fitted energy.", "Our list of phases has no other structure of this formula, so none was compared.", "A non-collinear magnetic order, of which none was calculated, may be lower.", "Its gap is called direct or indirect in the zone of the magnetic cell, which is twice as large as the crystal's primitive cell and folds its bands.", "In our tests on oxides of divalent Mn or Ni, the gap in r²SCAN with a U was mostly too narrow, by up to 1.8 eV.", "r²SCAN+U can choose the wrong magnetic order, or give one to a crystal that really has none."], "values": {"formation_energy_eV_per_atom": -1.982, "energy_above_hull_meV_per_atom": 41, "band_gap_eV": 3.51, "gap_is_direct": false, "least_direct_gap_eV": 3.73, "density_g_per_cm3": 4.35, "volume_Å3_per_atom": 12.08, "magnetic_order": "antiferromagnetic", "kind_of_order_is_decided_in_this_method": true, "net_moment_μB_per_formula_unit": 0.0, "dimensions_of_bonding": 3, "is_polar": false, "nearest_neighbours_Å": {"C–O": 1.28, "Ni–O": 2.05, "Ba–O": 2.92}, "neighbours": {"Ba": "12 O at 2.92 Å", "Ni": "6 O at 2.05 Å [NiO₆ octahedron, angles 85 to 95°]", "C": "3 O at 1.28 Å", "O": "1 C at 1.28 Å, 1 Ni at 2.05 Å (C–O–Ni 139°) and 2 Ba at 2.92 Å"}, "lowest_mixture_of_other_formulas": [{"formula": "BaCO3", "space_group": "Pnma", "share_of_atoms": 0.5, "formation_energy_eV_per_atom": -2.539, "structure_is_from": "the Materials Project"}, {"formula": "NiCO3", "space_group": "R-3c", "share_of_atoms": 0.5, "formation_energy_eV_per_atom": -1.506, "structure_is_from": "the Materials Project"}], "energy_above_that_mixture_meV_per_atom": 41}, "structure": {"cell": {"a": 5.01, "c": 16.669}, "sites": [["Ba", "3a", 0, 0, 0], ["Ni", "3b", 0, 0, 0.5], ["C", "6c", 0, 0, 0.24], ["O", "18h", 0.1479, 0.8521, 0.2433]], "relaxed_in": "r²SCAN+U (U = 2.4 eV on Ni)", "before_relaxation": {"source": "a calculated one from the Alexandria database", "space_group": "R-3m", "cell": {"a": 5.059, "c": 16.963}, "sites": [["Ba", "3a", 0, 0, 0], ["Ni", "3b", 0, 0, 0.5], ["C", "6c", 0, 0, 0.2396], ["O", "18h", 0.1479, 0.8521, 0.2429]]}}, "notes_on_the_results": {"notes": ["Through its 12 O, Ba shares edges with 6 Ba, 6 Ni and 6 C. Through its 6 O, Ni shares edges with 6 Ba, and corners with 6 C. Through its 3 O, C shares edges with 3 Ba, and corners with 3 Ni.", "Occupations of the d shells' natural orbitals, out of 1 for each spin, with U = 2.4 eV on Ni: Ni, majority 1.00 × 3, 0.99 × 2 and minority 1.00 × 3, 0.11 × 2."]}, "run_times": {"relaxation_and_ground_state": ["The learned potential PET-OMat, first guess at the structure, which DFT may not use (10 atoms): 10 s on 4 vCPUs (AMD EPYC).", "r²SCAN+U single point, 7 runs: from 5 s (10 atoms, 4×4×4 k-mesh, light settings) to 14 s (20 atoms, 32 k-points, spin-polarised, light settings) on 4 vCPUs (AMD EPYC), summing to 74 s.", "r²SCAN+U single point (20 atoms, 160 k-points, spin-polarised): 16 s on 16 vCPUs (Intel Xeon).", "r²SCAN+U relaxation (10 atoms, 108 k-points, spin-polarised, 7 steps): 17 s on 4 vCPUs (AMD EPYC).", "r²SCAN+U single point with band energies, 2 runs (20 atoms, 160 k-points, spin-polarised): 19 s (bands at 26 k-points) and 25 s (bands at 100 k-points) on 16 vCPUs (AMD EPYC).", "Together these used 23 vCPU-minutes."]}}